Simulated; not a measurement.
{"formula": "NaTl2NpS4", "space_group": "P2/m", "property": "magnetic ordering temperature, exchange couplings and magnons", "method": {"name": "r²SCAN linear response, with a classical Monte Carlo", "program": "The DFT code and UppASD 6.0.2", "known_error": "Our tests had too few crystals with such spins to give its error."}, "notes": ["These values belong to the calculated collinear order, which may well not be the real one, and another order would have others.", "The spins are turned slightly, with all the electrons free to relax, and the energy is mapped on E = −Σ J e·e over pairs of unit vectors, so a positive J favours parallel spins.", "The response is on a k-mesh of 150 points, with 92 empty bands and a smearing of 0.05 eV.", "The Curie–Weiss temperature is much rougher than an ordering temperature, and can have the wrong sign where couplings compete.", "With the same couplings, quantum spins S would have mean-field and Curie–Weiss temperatures (S + 1)/S times as large as these classical ones.", "An element's sites are numbered as they come in the structure.", "The remaining notes are on the crystal's structure and ground state.", "A partly filled 5f shell has several states in r²SCAN, and a calculation can end in one that is up to 0.1 eV per atom above the lowest, with another gap and another ranking of the magnetic orders.", "The ground state's moments on neptunium are the spins alone, without the orbital moments that spin–orbit coupling brings. The real moments on neptunium, and their order, may be quite different, or they may vanish.", "r²SCAN puts the filled 5f levels of neptunium too high and the empty ones too low, so the real gap may be much wider than r²SCAN's.", "r²SCAN+rVV10 can choose the wrong magnetic order, or give one to a crystal that really has none."], "caution": "Some of these results are doubtful; see the notes after them.", "structure": {"cell": {"a": 6.876, "b": 4.04, "c": 7.627, "beta": 106.96}, "sites": [["Na", "1a", 0, 0, 0], ["Tl", "1f", 0, 0.5, 0.5], ["Tl", "1g", 0.5, 0, 0.5], ["Np", "1e", 0.5, 0.5, 0], ["S", "2m", 0.2827, 0, 0.7993], ["S", "2n", 0.2696, 0.5, 0.2026]], "relaxed_in": "r²SCAN+rVV10", "starting_structure": "a calculated one from the Alexandria database"}, "values": {"curie_temperature_K": null}, "ground_state": {"method": "r²SCAN+rVV10", "program": "dft", "energy_above_hull_meV_per_atom": 75, "magnetic_order": "ferromagnetic", "kind_of_order_is_decided_in_this_method": false}, "notes_on_the_results": {"notes": ["Because of the f moments of Np, none of the figures below is given as a value.", "In this calculation it is an insulator, with a gap of 0.39 eV. That is judged on a k-mesh, between whose points so narrow a gap may close. Its spins are Np 2.00 μB, with what they induce around them. The moment on S2 (0.17 μB) counts as induced, and not as a spin. Spin–orbit coupling is left out, and the functional describes the f moments of Np badly, so what follows may be far from the truth.", "The chief couplings in meV, each with the first atom's number of such neighbours: Np–Np +7.54 (2 at 4.04 Å), +0.23 (2 at 6.88 Å), −2.40 (2 at 7.63 Å), +0.77 (2 at 8.08 Å), −2.96 (4 at 8.63 Å). They are chosen by strength, number and nearness, and the strongest left out is Np–Np −2.51 (2 at 11.66 Å).", "All of one atom's couplings add up to: Np +0.41 meV. The model fades them out between 7 and 14 Å, and each sum is of the faded ones, though the chief couplings are given whole. Couplings that aren't listed change these sums markedly.", "Cooled in UppASD, the model ends in another collinear order, 17 meV per spin below this order. That gain is 98.8% of the cooled state's energy. In that state the Np–Np pairs at 7.63 Å that are parallel in this order have a mean cosine of −1.00, and the Np–Np pairs at 8.63 Å that are parallel in this order have a mean cosine of −1.00.", "In a classical Monte Carlo (UppASD) the cooled state orders at 89 K, against 129 K in mean field. That state isn't the collinear order that was calculated. Couplings from small turns may not hold so far from the calculated order, so they suggest only that turning some spins would lower it. The order's stiffness depends on distant couplings, which fade out of the model between 7 and 14 Å, so the Monte Carlo's figure is rough. The Curie–Weiss temperature is +1.6 K for these classical spins.", "In our tests this response put near neighbours' couplings up to about 4 meV too far in favour of the order that it started from. With couplings as weak as these, that can decide whether the order is stable, and raise its temperature and its magnons' energies and speeds.", "The remaining notes are on the crystal's structure and ground state.", "The magnetic order is undecided, since the states that were compared may fill their orbitals differently."]}, "run_times": {"this_property": ["r²SCAN single point (8 atoms, 80 k-points, spin-polarised, light settings): 75 s on 4 vCPUs (Intel Xeon).", "r²SCAN single point with exchange couplings (8 atoms, 150 k-points, spin-polarised): 3.6 min on 16 vCPUs (Intel Xeon).", "UppASD, classical Heisenberg Monte Carlo temperature scan with the model's ground state (1 spin and 25 couplings per cell, supercells of some thousands of spins): 25 s on 16 vCPUs (Intel Xeon).", "Together these used 70 vCPU-minutes."]}}